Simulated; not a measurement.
{"formula": "Ba2Ir3CuSb4", "space_group": "P-4m2", "property": "Mössbauer parameters", "of": {"nucleus": "121Sb"}, "method": {"name": "r²SCAN", "program": "dft", "known_error": "In our tests its isomer shifts missed 16 measured ones by 0.5 mm/s on average, and its quadrupole couplings missed 83 measured ones of various elements, three of them Sb's, by 10% in the median."}, "notes": ["The parameters are for atoms at rest. Velocities are for the γ ray of 37.13 keV. The coupling is eQVzz, for the ground level's tabulated quadrupole moment Q of −543 mb (Stone, IAEA, INDC(NDS)-0833, 2021). A site's number counts its element's sites in the structure's order.", "The isomer shift is against InSb, from the density at the nucleus by a straight line that is fitted to the measured shifts of 16 sites. In our tests that line put InSb itself at +0.47 mm/s, and not at zero. How well it ranks similar crystals hasn't been tested.", "Spin–orbit coupling is left out, which can move the gradients at and beside Ir and Sb. In our tests it moved some heavy elements' by next to nothing, and Bi's in Bi₂Se₃ by over half."], "values": {"sites": {"Sb1": {"isomer_shift_mm_per_s": 1.49, "quadrupole_coupling_mm_per_s": 6.44, "Vzz_1e21_V_per_m2": -14.7, "asymmetry": 0, "Vzz_axis": "along c"}, "Sb2": {"isomer_shift_mm_per_s": 1.37, "quadrupole_coupling_mm_per_s": 5.94, "Vzz_1e21_V_per_m2": -13.6, "asymmetry": 0, "Vzz_axis": "along c"}, "Sb3": {"isomer_shift_mm_per_s": 1.41, "quadrupole_coupling_mm_per_s": 0.9, "Vzz_1e21_V_per_m2": -2.06, "asymmetry": 0.23, "Vzz_axis": "at right angles to c"}}, "mean_isomer_shift_mm_per_s": 1.42}, "structure": {"cell": {"a": 4.731, "c": 10.419}, "sites": [["Ba", "2g", 0, 0.5, 0.2463], ["Ir", "1a", 0, 0, 0], ["Ir", "2g", 0, 0.5, 0.6167], ["Cu", "1b", 0.5, 0.5, 0], ["Sb", "1c", 0.5, 0.5, 0.5], ["Sb", "1d", 0, 0, 0.5], ["Sb", "2g", 0, 0.5, 0.875]], "relaxed_in": "r²SCAN", "starting_structure": "a calculated one from the Alexandria database"}, "ground_state": {"method": "r²SCAN", "program": "dft", "energy_above_hull_meV_per_atom": 63, "magnetic_order": "none"}, "notes_on_the_results": {"notes": ["By Löwdin's projections, Sb1's valence shell holds 1.53 s and 3.27 p electrons, of which the p orbital along the axis of Vzz holds 1.21 electrons, and the two across it 1.03 each on average; Sb2's valence shell holds 1.54 s and 3.27 p electrons, of which the p orbital along the axis of Vzz holds 1.20 electrons, and the two across it 1.04 each on average; Sb3's valence shell holds 1.56 s and 3.52 p electrons, of which the p orbital along the axis of Vzz holds 1.24 electrons, and the two across it 1.14 each on average. These counts move charge from anions to cations, so they compare only between sites with like neighbours, and to about 0.03 electron. In our tests an imbalance of under 0.2 electron followed the gradient poorly. In a few test crystals an s electron was worth about −19 mm/s of shift, and a p electron +1."]}, "run_times": {"this_property": ["r²SCAN single point with electric field gradients (10 atoms, 1,690 k-points): 37 s on 16 vCPUs (AMD EPYC).", "r²SCAN single point with electric field gradients (10 atoms, 784 k-points): 61 s on 4 vCPUs (AMD EPYC).", "r²SCAN single point (10 atoms, 384 k-points): 51 s on 4 vCPUs (AMD EPYC).", "Together these used 17 vCPU-minutes."]}}